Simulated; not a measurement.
{"material": "Zn₀.₂₅Mg₀.₇₅Se₀.₈₇₅Te₀.₁₂₅/InP on InP(110)", "family": "junctions between semiconductors of different families", "design": {"substrate": "InP", "face": "110", "first": "Zn0.25Mg0.75Se0.875Te0.125", "second": "InP"}, "junction": "Zn₀.₂₅Mg₀.₇₅Se₀.₈₇₅Te₀.₁₂₅/InP on InP(110)", "substrate": "InP", "face": "110", "method": "VASP. Each layer is strained to the substrate's lattice and relaxed in r²SCAN+rVV10. Its band edges are HSE06's, plus the shift that spin–orbit coupling gives the valence edge in r²SCAN. A superlattice of the two, relaxed in r²SCAN, lines them up. An alloy's conduction edge is the centre of its lowest unfolded valley. Its valence edge comes from the centre of its cell's three top levels, split again by the standard three-band formula, with its parents' calculated splitting under this strain and the cell's own strength of spin–orbit coupling.", "check_against_measurements": {"summary": "Against 14 measured junctions between families, the barrier for holes missed by 0.38 eV on average and by up to 0.75. Ten have germanium or its tin alloy as one side, six of them from one laboratory, and all ten steps came out too large in size. Only two join a III–V to a II–VI, and both came out about 0.2 eV too small. The other two, with silicon and copper chloride, came out 0.6 eV too small, and silicon-rich layers were left out of these rules after that was seen. Ten were measured on (001), where the offset depends on the interface's make-up, and all were calculated on (110). Barriers for electrons missed by 0.34 on average, their changes were no better than predicting none, and the gaps weren't scored.", "properties": {"barrier for holes": {"bar": "missed, with values 0.38 eV off on average against a bar of 0.34, though its error in a change is 0.17 where predicting no change has 0.49", "least_change_taken_as_resolved": "0.65 eV"}}, "failed": {"barrier for electrons": "an error in a change of 0.34 eV, against a bar of 0.17 and 0.33 for predicting no change"}}, "limits": "The atoms are at rest and the interfaces abrupt. Each layer is taken as coherent and uniform, whether or not it could be grown so. This method's gaps are mostly too small, by up to about 0.3 eV in cubic III–V compounds, 0.5 in cubic II–VI ones and 0.9 in ZnO, so it can close a narrow gap that is really open. Real interfaces between families mix and dope each other, which is left out. Against the centre of the top levels in cells of 256 atoms, in r²SCAN without spin–orbit coupling, an alloy's valence edge was mostly within 0.04 eV, but up to 0.12 too low in alloys of very unlike anions, whose highest, partly localised level lay up to 0.18 above it. The small cell also mixes the valleys, so the conduction edge can lie 0.3 eV above the cell's lowest level, and is then uncertain by about 0.1.", "definition": "A barrier is the step in energy that a carrier meets in passing from the first layer into the second, as the mean of the superlattice's two interfaces. For electrons it is the second layer's conduction edge less the first's, and for holes the first layer's valence edge less the second's.", "barriers_eV": {"HSE06": {"electrons": -0.619, "holes": -0.891}, "HSE06 with spin–orbit coupling": {"electrons": -0.619, "holes": -0.759}}, "alignment_as_calculated": "of type I, with both carriers in the second layer, though its smaller barrier is near enough to zero for the method's error to change the type", "first_layer": {"material": "Zn0.25Mg0.75Se0.875Te0.125", "cell": "one special quasirandom structure of 32 atoms", "unstrained_a_by_Vegards_law_A": 5.925, "mean_strain_in_plane_percent": -0.68, "strain_along_growth_axis_percent": 0.69, "mean_tensile_stress_in_plane_GPa": -0.4, "mean_bond_lengths_A": {"Mg–Se": 2.564, "Mg–Te": 2.728, "Zn–Se": 2.479, "Zn–Te": 2.604}, "band_gap_eV": {"HSE06": 2.921, "HSE06 with spin–orbit coupling": 2.762}, "HSE06_valleys_above_conduction_edge_eV": {"Γ": [0.0], "X": [0.88, 0.87, 0.82], "Δ": [1.04, 1.04, 0.99], "L": [1.51, 1.48, 1.48, 1.46]}, "splitting_of_top_two_valence_bands_from_its_parents_under_this_strain_eV": 0.044, "small_cells_own_highest_level_above_the_valence_edge_eV": 0.039, "structure_before_relaxing": {"cell_A": [[8.323, 0.0, 0.0], [0.0, 11.77, 0.0], [0.0, 0.0, 8.413]], "symbols": ["Zn", "Se", "Mg", "Se", "Mg", "Se", "Mg", "Se", "Zn", "Te", "Mg", "Se", "Mg", "Se", "Mg", "Se", "Mg", "Se", "Mg", "Se", "Mg", "Se", "Zn", "Te", "Zn", "Se", "Mg", "Se", "Mg", "Se", "Mg", "Se"], "positions_A": [[0.0, 0.0, 1.052], [0.0, 1.471, 3.155], [2.081, 2.942, 3.155], [2.081, 4.414, 1.052], [0.0, 0.0, 5.258], [0.0, 1.471, 7.362], [2.081, 2.942, 7.362], [2.081, 4.414, 5.258], [0.0, 5.885, 1.052], [0.0, 7.356, 3.155], [2.081, 8.828, 3.155], [2.081, 10.299, 1.052], [0.0, 5.885, 5.258], [0.0, 7.356, 7.362], [2.081, 8.828, 7.362], [2.081, 10.299, 5.258], [4.161, 0.0, 1.052], [4.161, 1.471, 3.155], [6.242, 2.942, 3.155], [6.242, 4.414, 1.052], [4.161, 0.0, 5.258], [4.161, 1.471, 7.362], [6.242, 2.942, 7.362], [6.242, 4.414, 5.258], [4.161, 5.885, 1.052], [4.161, 7.356, 3.155], [6.242, 8.828, 3.155], [6.242, 10.299, 1.052], [4.161, 5.885, 5.258], [4.161, 7.356, 7.362], [6.242, 8.828, 7.362], [6.242, 10.299, 5.258]]}, "structure_after_relaxing": {"cell_A": [[8.323, 0.0, 0.0], [0.0, 11.77, 0.0], [0.0, 0.0, 8.437]], "symbols": ["Zn", "Se", "Mg", "Se", "Mg", "Se", "Mg", "Se", "Zn", "Te", "Mg", "Se", "Mg", "Se", "Mg", "Se", "Mg", "Se", "Mg", "Se", "Mg", "Se", "Zn", "Te", "Zn", "Se", "Mg", "Se", "Mg", "Se", "Mg", "Se"], "positions_A": [[-0.008, 0.01, 1.049], [0.024, 1.39, 3.091], [2.071, 2.953, 3.119], [2.103, 4.487, 1.042], [-0.004, 0.027, 5.3], [-0.044, 1.46, 7.48], [2.081, 2.947, 7.433], [2.117, 4.329, 5.284], [-0.008, 5.8, 0.964], [0.001, 7.309, 3.095], [2.178, 8.953, 3.12], [2.031, 10.397, 1.02], [0.114, 5.857, 5.402], [0.009, 7.326, 7.469], [2.074, 8.833, 7.439], [2.096, 10.302, 5.315], [4.159, 0.032, 1.03], [4.129, 1.431, 3.152], [6.245, 2.84, 2.995], [6.226, 4.437, 0.972], [4.172, 0.041, 5.316], [4.197, 1.509, 7.415], [6.24, 2.874, 7.491], [6.228, 4.295, 5.316], [4.173, 5.878, 1.019], [4.153, 7.322, 3.056], [6.137, 8.935, 3.137], [6.283, 10.377, 1.03], [4.064, 5.973, 5.262], [4.151, 7.336, 7.455], [6.245, 8.824, 7.42], [6.231, 10.296, 5.307]]}}, "second_layer": {"material": "InP", "cell": "four atoms", "unstrained_a_by_Vegards_law_A": 5.885, "mean_strain_in_plane_percent": 0.0, "strain_along_growth_axis_percent": -0.0, "mean_tensile_stress_in_plane_GPa": -0.0, "mean_bond_lengths_A": {"In–P": 2.548}, "band_gap_eV": {"HSE06": 1.411, "HSE06 with spin–orbit coupling": 1.384}, "HSE06_valleys_above_conduction_edge_eV": {"Γ": [0.0], "L": [0.81, 0.81, 0.81, 0.81], "X": [0.97, 0.97, 0.97], "Δ": [1.04, 1.04, 1.04]}, "r2SCAN_splitting_of_top_two_valence_bands_eV": 0.0, "structure_before_relaxing": {"cell_A": [[4.161, 0.0, 0.0], [0.0, 5.885, 0.0], [0.0, 0.0, 4.161]], "symbols": ["In", "P", "In", "P"], "positions_A": [[0.0, 0.0, 1.04], [0.0, 1.471, 3.121], [2.081, 2.942, 3.121], [2.081, 4.414, 1.04]]}, "structure_after_relaxing": {"cell_A": [[4.161, 0.0, 0.0], [0.0, 5.885, 0.0], [0.0, 0.0, 4.161]], "symbols": ["In", "P", "In", "P"], "positions_A": [[0.0, 0.0, 1.04], [0.0, 1.471, 3.121], [2.081, 2.942, 3.121], [2.081, 4.414, 1.04]]}}, "superlattice_before_relaxing": {"cell_A": [[8.323, 0.0, 0.0], [0.0, 11.77, 0.0], [0.0, 0.0, 33.519]], "symbols": ["Zn", "Se", "Mg", "Se", "Mg", "Se", "Mg", "Se", "Zn", "Te", "Mg", "Se", "Mg", "Se", "Mg", "Se", "Mg", "Se", "Mg", "Se", "Mg", "Se", "Zn", "Te", "Zn", "Se", "Mg", "Se", "Mg", "Se", "Mg", "Se", "Zn", "Se", "Mg", "Se", "Mg", "Se", "Mg", "Se", "Zn", "Te", "Mg", "Se", "Mg", "Se", "Mg", "Se", "Mg", "Se", "Mg", "Se", "Mg", "Se", "Zn", "Te", "Zn", "Se", "Mg", "Se", "Mg", "Se", "Mg", "Se", "In", "P", "In", "P", "In", "P", "In", "P", "In", "P", "In", "P", "In", "P", "In", "P", "In", "P", "In", "P", "In", "P", "In", "P", "In", "P", "In", "P", "In", "P", "In", "P", "In", "P", "In", "P", "In", "P", "In", "P", "In", "P", "In", "P", "In", "P", "In", "P", "In", "P", "In", "P", "In", "P", "In", "P", "In", "P", "In", "P", "In", "P", "In", "P"], "positions_A": [[8.315, 0.01, 1.049], [0.024, 1.39, 3.091], [2.071, 2.953, 3.119], [2.103, 4.487, 1.042], [8.319, 0.027, 5.3], [8.279, 1.46, 7.48], [2.081, 2.947, 7.433], [2.117, 4.329, 5.284], [8.315, 5.8, 0.964], [0.001, 7.309, 3.095], [2.178, 8.953, 3.12], [2.031, 10.397, 1.02], [0.114, 5.857, 5.402], [0.009, 7.326, 7.469], [2.074, 8.833, 7.439], [2.096, 10.302, 5.315], [4.159, 0.032, 1.03], [4.129, 1.431, 3.152], [6.245, 2.84, 2.995], [6.226, 4.437, 0.972], [4.172, 0.041, 5.316], [4.197, 1.509, 7.415], [6.24, 2.874, 7.491], [6.228, 4.295, 5.316], [4.173, 5.878, 1.019], [4.153, 7.322, 3.056], [6.137, 8.935, 3.137], [6.283, 10.377, 1.03], [4.064, 5.973, 5.262], [4.151, 7.336, 7.455], [6.245, 8.824, 7.42], [6.231, 10.296, 5.307], [8.315, 0.01, 9.486], [0.024, 1.39, 11.528], [2.071, 2.953, 11.556], [2.103, 4.487, 9.479], [8.319, 0.027, 13.737], [8.279, 1.46, 15.917], [2.081, 2.947, 15.87], [2.117, 4.329, 13.721], [8.315, 5.8, 9.401], [0.001, 7.309, 11.532], [2.178, 8.953, 11.557], [2.031, 10.397, 9.457], [0.114, 5.857, 13.839], [0.009, 7.326, 15.906], [2.074, 8.833, 15.876], [2.096, 10.302, 13.752], [4.159, 0.032, 9.467], [4.129, 1.431, 11.59], [6.245, 2.84, 11.432], [6.226, 4.437, 9.409], [4.172, 0.041, 13.753], [4.197, 1.509, 15.852], [6.24, 2.874, 15.928], [6.228, 4.295, 13.754], [4.173, 5.878, 9.456], [4.153, 7.322, 11.493], [6.137, 8.935, 11.574], [6.283, 10.377, 9.467], [4.064, 5.973, 13.699], [4.151, 7.336, 15.892], [6.245, 8.824, 15.857], [6.231, 10.296, 13.744], [0.0, 0.0, 17.914], [0.0, 1.471, 19.995], [2.081, 2.942, 19.995], [2.081, 4.414, 17.914], [0.0, 0.0, 22.076], [0.0, 1.471, 24.156], [2.081, 2.942, 24.156], [2.081, 4.414, 22.076], [0.0, 0.0, 26.237], [0.0, 1.471, 28.318], [2.081, 2.942, 28.318], [2.081, 4.414, 26.237], [0.0, 0.0, 30.398], [0.0, 1.471, 32.479], [2.081, 2.942, 32.479], [2.081, 4.414, 30.398], [0.0, 5.885, 17.914], [0.0, 7.356, 19.995], [2.081, 8.828, 19.995], [2.081, 10.299, 17.914], [0.0, 5.885, 22.076], [0.0, 7.356, 24.156], [2.081, 8.828, 24.156], [2.081, 10.299, 22.076], [0.0, 5.885, 26.237], [0.0, 7.356, 28.318], [2.081, 8.828, 28.318], [2.081, 10.299, 26.237], [0.0, 5.885, 30.398], [0.0, 7.356, 32.479], [2.081, 8.828, 32.479], [2.081, 10.299, 30.398], [4.161, 0.0, 17.914], [4.161, 1.471, 19.995], [6.242, 2.942, 19.995], [6.242, 4.414, 17.914], [4.161, 0.0, 22.076], [4.161, 1.471, 24.156], [6.242, 2.942, 24.156], [6.242, 4.414, 22.076], [4.161, 0.0, 26.237], [4.161, 1.471, 28.318], [6.242, 2.942, 28.318], [6.242, 4.414, 26.237], [4.161, 0.0, 30.398], [4.161, 1.471, 32.479], [6.242, 2.942, 32.479], [6.242, 4.414, 30.398], [4.161, 5.885, 17.914], [4.161, 7.356, 19.995], [6.242, 8.828, 19.995], [6.242, 10.299, 17.914], [4.161, 5.885, 22.076], [4.161, 7.356, 24.156], [6.242, 8.828, 24.156], [6.242, 10.299, 22.076], [4.161, 5.885, 26.237], [4.161, 7.356, 28.318], [6.242, 8.828, 28.318], [6.242, 10.299, 26.237], [4.161, 5.885, 30.398], [4.161, 7.356, 32.479], [6.242, 8.828, 32.479], [6.242, 10.299, 30.398]]}, "superlattice_after_relaxing": {"cell_A": [[8.323, 0.0, 0.0], [0.0, 11.77, 0.0], [0.0, 0.0, 33.519]], "symbols": ["Zn", "Se", "Mg", "Se", "Mg", "Se", "Mg", "Se", "Zn", "Te", "Mg", "Se", "Mg", "Se", "Mg", "Se", "Mg", "Se", "Mg", "Se", "Mg", "Se", "Zn", "Te", "Zn", "Se", "Mg", "Se", "Mg", "Se", "Mg", "Se", "Zn", "Se", "Mg", "Se", "Mg", "Se", "Mg", "Se", "Zn", "Te", "Mg", "Se", "Mg", "Se", "Mg", "Se", "Mg", "Se", "Mg", "Se", "Mg", "Se", "Zn", "Te", "Zn", "Se", "Mg", "Se", "Mg", "Se", "Mg", "Se", "In", "P", "In", "P", "In", "P", "In", "P", "In", "P", "In", "P", "In", "P", "In", "P", "In", "P", "In", "P", "In", "P", "In", "P", "In", "P", "In", "P", "In", "P", "In", "P", "In", "P", "In", "P", "In", "P", "In", "P", "In", "P", "In", "P", "In", "P", "In", "P", "In", "P", "In", "P", "In", "P", "In", "P", "In", "P", "In", "P", "In", "P", "In", "P"], "positions_A": [[8.338, 0.077, 0.947], [0.028, 1.367, 3.072], [2.067, 2.93, 3.107], [2.098, 4.493, 1.048], [8.302, 0.012, 5.276], [8.271, 1.448, 7.446], [2.075, 2.924, 7.405], [2.118, 4.312, 5.265], [8.335, 5.882, 0.88], [0.015, 7.288, 3.095], [2.17, 8.938, 3.141], [2.03, 10.374, 1.025], [0.115, 5.836, 5.399], [0.014, 7.315, 7.456], [2.07, 8.833, 7.414], [2.093, 10.315, 5.306], [4.16, 0.031, 0.999], [4.137, 1.419, 3.134], [6.257, 2.828, 2.982], [6.229, 4.504, 1.022], [4.177, 0.041, 5.298], [4.19, 1.488, 7.408], [6.23, 2.859, 7.483], [6.23, 4.277, 5.306], [4.154, 5.956, 0.984], [4.146, 7.323, 3.086], [6.153, 8.899, 3.143], [6.306, 10.38, 1.048], [4.07, 5.949, 5.264], [4.145, 7.332, 7.435], [6.25, 8.801, 7.399], [6.225, 10.282, 5.294], [8.309, -0.001, 9.444], [0.016, 1.392, 11.479], [2.063, 2.944, 11.521], [2.099, 4.468, 9.446], [8.298, 0.006, 13.659], [8.262, 1.458, 15.816], [2.079, 2.912, 15.851], [2.115, 4.296, 13.696], [8.313, 5.782, 9.388], [0.001, 7.27, 11.536], [2.161, 8.932, 11.532], [2.027, 10.381, 9.439], [0.105, 5.812, 13.844], [0.014, 7.374, 15.855], [2.088, 8.888, 15.831], [2.094, 10.321, 13.694], [4.158, 0.012, 9.463], [4.131, 1.437, 11.568], [6.245, 2.848, 11.422], [6.217, 4.429, 9.395], [4.177, 0.043, 13.722], [4.211, 1.463, 15.87], [6.231, 2.911, 16.032], [6.218, 4.252, 13.776], [4.162, 5.872, 9.432], [4.145, 7.313, 11.464], [6.145, 8.901, 11.537], [6.281, 10.355, 9.442], [4.068, 5.927, 13.635], [4.14, 7.35, 15.777], [6.228, 8.849, 15.816], [6.22, 10.286, 13.684], [-0.009, -0.059, 18.028], [-0.0, 1.507, 20.024], [2.08, 2.983, 19.993], [2.074, 4.385, 17.872], [0.003, 0.016, 22.098], [0.002, 1.488, 24.182], [2.082, 2.964, 24.17], [2.081, 4.436, 22.091], [0.003, 0.022, 26.271], [0.004, 1.479, 28.367], [2.086, 2.956, 28.333], [2.083, 4.431, 26.256], [0.004, 0.024, 30.474], [0.003, 1.463, 32.583], [2.087, 2.906, 32.411], [2.079, 4.449, 30.402], [-0.003, 5.807, 18.032], [-0.006, 7.378, 20.02], [2.08, 8.851, 19.974], [2.079, 10.297, 17.889], [0.002, 5.909, 22.103], [0.002, 7.379, 24.18], [2.083, 8.848, 24.171], [2.082, 10.304, 22.08], [0.002, 5.903, 26.256], [0.004, 7.387, 28.327], [2.087, 8.855, 28.332], [2.084, 10.322, 26.251], [0.004, 5.923, 30.407], [0.003, 7.295, 32.544], [2.077, 8.745, 32.43], [2.085, 10.312, 30.428], [4.167, -0.068, 18.056], [4.16, 1.509, 20.036], [6.241, 2.975, 20.005], [6.242, 4.356, 17.867], [4.159, 0.015, 22.102], [4.162, 1.492, 24.176], [6.244, 2.961, 24.165], [6.242, 4.44, 22.091], [4.164, 0.022, 26.254], [4.164, 1.478, 28.341], [6.244, 2.953, 28.324], [6.244, 4.43, 26.25], [4.165, 0.028, 30.442], [4.169, 1.491, 32.512], [6.246, 2.913, 32.394], [6.251, 4.451, 30.386], [4.157, 5.803, 17.99], [4.166, 7.373, 19.993], [6.241, 8.861, 19.985], [6.241, 10.274, 17.879], [4.16, 5.912, 22.092], [4.163, 7.375, 24.182], [6.243, 8.849, 24.173], [6.242, 10.313, 22.087], [4.164, 5.905, 26.27], [4.164, 7.375, 28.36], [6.242, 8.854, 28.337], [6.244, 10.321, 26.256], [4.165, 5.916, 30.462], [4.167, 7.318, 32.601], [6.255, 8.753, 32.442], [6.245, 10.312, 30.434]]}, "run_times": ["r²SCAN+rVV10 relaxation of a strained layer in VASP, 2 runs (4 to 32 atoms): 53 to 2,976 s each on 16 vCPUs (AMD EPYC, Intel Xeon).", "r²SCAN and HSE06 levels of a strained layer in VASP, 2 runs (4 to 32 atoms): 90 to 1,479 s each on 16 vCPUs (AMD EPYC, Intel Xeon).", "r²SCAN levels of a strained layer, without and with spin–orbit coupling, in VASP, 2 runs (4 to 32 atoms): 52 to 464 s each on 16 vCPUs (AMD EPYC, Intel Xeon).", "r²SCAN relaxation of the superlattice in VASP (128 atoms): 2,918 s on 60 vCPUs (Intel Xeon)."]}